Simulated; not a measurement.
{"formula": "TaRh2", "space_group": "Pnma", "property": "relaxed structure and formation energy", "method": {"name": "r²SCAN", "program": "dft", "known_error": "On alloys and other crystals with few anions or none in our tests, it missed measured formation enthalpies by 0.05 eV per atom and volumes by 1.5% on average."}, "notes": ["A learned potential took the relaxation's first steps, and DFT finished it. No distortion of lower symmetry was looked for, except any that an order of spins or orbitals brings, so the crystal may be unstable against one.", "The values with spin–orbit coupling rest on a further run, with no atom moved. All the others leave it out.", "The hull is built from a list of measured and predicted phases of these elements, in the same method. Most of those were relaxed by a learned potential and then loosely by DFT, which in a few left the potential's cell as it was.", "In our tests the cohesive energies of 22 transition metals missed by 0.4 eV per atom on average, and a compound carries its elements' errors in proportion.", "The states at the Fermi level are averaged over about 0.1 eV.", "A label such as Rh1 counts that element's sites, in the structure's order.", "The formation energy is relative to bcc Ta and fcc Rh."], "caution": "Some of these results are doubtful; see the notes after them.", "structure": {"cell": {"a": 5.376, "b": 4.199, "c": 8.035}, "sites": [["Ta", "4c", 0.1759, 0.25, 0.1078], ["Rh", "4c", 0.0593, 0.25, 0.7825], ["Rh", "4c", 0.1594, 0.25, 0.4346]], "relaxed_in": "r²SCAN", "before_relaxation": {"source": "a calculated one from the Materials Project", "space_group": "Pnma", "cell": {"a": 5.476, "b": 4.014, "c": 8.22}, "sites": [["Ta", "4c", 0.1639, 0.25, 0.1027], ["Rh", "4c", 0.0875, 0.25, 0.7682], ["Rh", "4c", 0.1473, 0.25, 0.4262]]}}, "values": {"formation_energy_eV_per_atom": -0.621, "energy_above_hull_meV_per_atom": 12, "cohesive_energy_eV_per_atom": 6.9, "band_gap_eV": 0.0, "states_at_fermi_level_per_eV_per_atom": 0.43, "unenhanced_sommerfeld_coefficient_mJ_per_K2_per_mol_of_atoms": 1.01, "density_g_per_cm3": 14.16, "volume_Å3_per_atom": 15.11, "magnetic_order": "none", "formation_energy_with_spin_orbit_eV_per_atom": -0.625, "band_gap_with_spin_orbit_eV": 0.0, "states_at_fermi_level_with_spin_orbit_per_eV_per_atom": 0.41, "dimensions_of_bonding": 3, "is_polar": false, "nearest_neighbours_Å": {"Ta–Rh": 2.6}, "neighbours": {"Ta": "10 Rh at 2.60 to 2.90 Å and 2 Ta at 3.31 Å", "Rh1": "5 Ta (2 at 2.60, 1 at 2.69 and 2 at 2.90 Å) and 8 Rh at 2.74 to 3.13 Å", "Rh2": "5 Ta at 2.62 to 2.80 Å and 8 Rh at 2.85 to 3.13 Å"}, "lowest_mixture_of_other_formulas": [{"formula": "TaRh3", "space_group": "Pm-3m", "share_of_atoms": 0.833, "formation_energy_eV_per_atom": -0.649, "structure_is_from": "the Materials Project"}, {"formula": "Ta3Rh", "space_group": "Pm-3n", "share_of_atoms": 0.167, "formation_energy_eV_per_atom": -0.364, "structure_is_by_analogy": true}], "energy_above_that_mixture_meV_per_atom": -19}, "notes_on_the_results": {"notes": ["The crystal lies 12 meV per atom above another structure of this formula, one from our own calculations in space group I4_1/amd. That structure has a formation energy of −0.633 eV per atom and 14.9 Å³ per atom, and is listed with 12 atoms in its primitive cell. On its own mesh of k-points, that structure's gap is zero in r²SCAN.", "No lower state came from starting with parallel spins."]}, "run_times": {"relaxation_and_ground_state": ["r²SCAN single point, 4 runs (12 atoms): from 14 s (180 k-points, light settings) to 92 s (180 k-points, spin-polarised, light settings) on 4 vCPUs, summing to 3.5 min.", "r²SCAN single point (12 atoms, 500 k-points): 13 s on 16 vCPUs (AMD EPYC).", "r²SCAN relaxation (12 atoms, 210 k-points, 15 steps): 1.7 min on 16 vCPUs (Intel Xeon).", "r²SCAN single point with band energies (12 atoms, 240 k-points, bands at 230 k-points): 36 s on 16 vCPUs (AMD EPYC).", "r²SCAN single point with density of states (12 atoms, 108 k-points, 864-point k-mesh for the density of states): 20 s on 16 vCPUs (AMD EPYC).", "r²SCAN+SOC single point with density of states (12 atoms, 108 k-points, 864-point k-mesh for the density of states): 4.6 min on 16 vCPUs (AMD EPYC).", "Together these used 2.2 vCPU-hours."]}}